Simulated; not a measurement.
{"formula": "Sr2Mn2SnO8", "space_group": "C2/m", "property": "magnetocrystalline anisotropy and orbital moments", "method": {"name": "r²SCAN with spin–orbit coupling, in the projected form, by second variation", "program": "dft", "known_error": "On insulators with first-row d³ or high-spin d⁵ ions in our tests, it missed the measured anisotropy by up to 0.35 meV per magnetic atom. On eight of those in the DFT code, second variation missed by up to 0.13 meV, which was half of that crystal's measured value, and gave the wrong sign for one with a tiny anisotropy. r²SCAN has no unique form for spins that can tilt. On 60 random magnets with small cells, in the DFT code but with older PAW data and coarser k-meshes, the spin–orbit part in its multicollinear form, which we trust less, differed from the projected form's by a median of 21%, and had the other sign for 6. In the projected form, second variation came within 10% of self-consistent runs for 56 of the 58 of those that had both."}, "notes": ["The anisotropy is for 0 K, and includes the dipolar energy. We haven't tested the orbital moments against measurements.", "An element's sites are numbered as they come in the structure.", "The remaining notes are on the crystal's structure and ground state.", "In our tests on oxides, the gap in r²SCAN with a U missed measured ones by 0.5 eV on average, and was about as often too wide as too narrow.", "r²SCAN+U can choose the wrong magnetic order, or give one to a crystal that really has none."], "caution": "Some of these results are doubtful; see the notes after them.", "values": {"anisotropy_constant_MJ_per_m3": 0.076, "anisotropy_energy_meV_per_magnetic_atom": 0.041, "easy_axis": "[1 0 0.08]", "hard_axis": "b", "direction_is_clear_of_the_known_error": false, "orbital_moments_μB": {"spins along [1 0 0.08]": {"Mn": -0.016, "O2": 0.003}, "spins along [0.14 0 1]": {"Mn": -0.015, "O2": 0.004}}}, "structure": {"cell": {"a": 11.716, "b": 5.927, "c": 5.321, "beta": 109.77}, "sites": [["Sr", "4i", 0.2775, 0, 0.3213], ["Mn", "4g", 0, 0.2605, 0], ["Sn", "2c", 0, 0, 0.5], ["O", "4i", 0.0936, 0, 0.9122], ["O", "4i", 0.405, 0, 0.0445], ["O", "8j", 0.0973, 0.2323, 0.368]], "relaxed_in": "r²SCAN+U (U = 1.7 eV on Mn)", "starting_structure": "a calculated one from the Open Quantum Materials Database"}, "ground_state": {"method": "r²SCAN+U", "program": "dft", "energy_above_hull_meV_per_atom": 53, "magnetic_order": "antiferromagnetic"}, "notes_on_the_results": {"notes": ["In the calculated order, spins are parallel out to 3.09 Å, and opposed in all of the Mn–Mn pairs at 5.32 Å and in none at 5.86 Å. The real crystal's pattern can be another.", "Spin–orbit coupling is added to the collinear state by second variation. In r²SCAN the spin moments within atomic spheres are Mn ±2.50, O2 ±0.04 μB. This calculation leaves out the U, so its moments and gap differ from the ground state's. Without spin–orbit coupling, and on a rough k-mesh, the gap is about 2.2 eV.", "The easiest direction comes out as [1 0 0.08]. Spins along [0.14 0 1] cost 0.041 meV per magnetic atom more, and along b, the hardest, 0.054. The barrier between the first two is K = 0.076 MJ/m³. K is less than semilocal functionals usually miss by in an insulator, so which direction is easier isn't settled.", "In meV per magnetic atom, the energy along [0.14 0 1] less that along [1 0 0.08] is made of +0.0134 from spin–orbit coupling in second variation and +0.0277 from the dipolar fields between the atoms (without a sample's shape). Half the change in each element's spin–orbit energy is Sr −0.0040, Mn +0.0203, Sn +0.0000, O −0.0028. That splits what two elements cause together equally between them, and would add up to the first part if second order were exact.", "Orbital moments are means over a site's atoms, projected on orthogonalised (Löwdin) atomic orbitals, in second variation, and positive where parallel to the atom's spin.", "The dipolar part is summed over the spin density of the run without spin–orbit coupling. It leaves out each atom's field on itself, taking an atom to be all the points that lie nearest to it. With touching spheres as the atoms, it would be +0.0322 meV per magnetic atom, in place of +0.0277.", "In its projected form, r²SCAN sees the spin density only along the direction that is being tested, so a tilt of the spins away from that direction has no exchange field.", "The finest k-mesh has 240 points, with a smearing of 0.05 eV. The directions are compared by their free energies at that smearing. The PAW data and the cutoff, of 594 eV, are the defaults of the DFT code."]}, "run_times": {"this_property": ["r²SCAN single point (26 atoms, 30 k-points, spin-polarised): 18 s on 4 vCPUs (Intel Xeon).", "NumPy and SciPy, dipolar sum over the spin density: 15 s on 4 vCPUs (Intel Xeon).", "r²SCAN single point with force-theorem magnetic anisotropy, continued from the converged state, 2 runs (26 atoms, 30 k-points, spin-polarised): 98 s and 4.6 min (240-point k-mesh for the non-self-consistent bands) on 4 vCPUs (Intel Xeon).", "Together these used 27 vCPU-minutes."]}}